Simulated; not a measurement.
{"formula": "VSi2", "space_group": "P6_422", "property": "relaxed structure and ground state", "method": {"name": "optB86b-vdW", "program": "VASP 6.6.1", "in_general": "The crystal is relaxed with density functional theory in VASP, a plane-wave PAW code, using optB86b-vdW, a nonlocal van der Waals functional, with spin. DFT starts from a learned potential's guess (PET-MAD or PET-OMat) where that lies near the starting structure, and from the starting structure too where the guess goes far. A few collinear magnetic orders are tried wherever a moment survives, and the relaxation keeps the starting symmetry unless such an order lowers it. All this is at 0 K, for perfectly ordered crystals, without zero-point energy, spin–orbit coupling or a Hubbard U. VASP gives the energies, forces and stresses, and our own optimiser moves the atoms and the cell, with the stress corrected for the finite cutoff."}, "structure": {"cell": {"a": 4.557, "c": 6.356}, "sites": [["V", "3c", 0.5, 0, 0], ["Si", "6i", 0.1631, 0.3262, 0]], "relaxed_in": "optB86b-vdW", "starting_structure": "a measured one from the Crystallography Open Database", "before_relaxation": {"space_group": "P6_422", "cell": {"a": 4.573, "c": 6.374}, "sites": [["V", "3c", 0.5, 0, 0], ["Si", "6i", 0.1626, 0.3252, 0]]}}, "values": {"volume_Å3_per_atom": 12.7, "density_g_per_cm3": 4.67, "formation_energy_eV_per_atom": -0.467, "band_gap_eV": 0.0, "magnetic_order": "none"}, "measured": ["Measured at an unlisted temperature: a = 4.573 Å and c = 6.374 Å (Materials Research Society Symposia Proceedings 646 N4.3.1, 2001; COD 1532198). The relaxed volume is 1.0% smaller. In the measured cell, the relaxed fractional coordinates put every atom within 0.01 Å of its measured place."], "notes_on_the_results": {"notes": ["Relaxed VSi₂: space group P6_422, 9 atoms in the primitive cell, 12.70 Å³ per atom, 4.67 g/cm³", "Neighbours: V has 10 Si (4 at 2.50, 4 at 2.62 and 2 at 2.66 Å) and 4 V at 3.11 Å. Si has 5 Si (2 at 2.48, 1 at 2.57 and 2 at 2.66 Å) and 5 V (2 at 2.50, 2 at 2.62 and 1 at 2.66 Å).", "Formation energy: −0.467 eV per atom, from bcc V (space group Im-3m) and Si (space group Fd-3m).", "Magnetism: no moments. No lower state came from starting with parallel or opposed spins.", "Band gap (optB86b-vdW): none, so it is a metal. The density of states at the Fermi level, averaged over about 0.1 eV, is 0.70 per eV per atom."]}, "run_times": {"this_calculation": ["VASP, optB86b-vdW single point, 10 runs (9 atoms): from 22 s (294 k-points, light settings) to 86 s (567 k-points) on 16 vCPUs (AMD EPYC), summing to 7.8 min.", "VASP, optB86b-vdW single point, 4 runs (18 atoms, spin-polarised, light settings): from 61 s (147 k-points) to 3.1 min (144 k-points) on 32 vCPUs (AMD EPYC), summing to 7.8 min.", "The learned potential PET-OMat, finite-difference Hessian to precondition DFT's relaxation, 2 runs (9 atoms): 10 to 11 s each on 4 vCPUs (AMD EPYC).", "VASP, optB86b-vdW relaxation, 2 runs (9 atoms): 99 s (245 k-points, 4 steps) and 2.5 min (567 k-points, 3 steps) on 16 vCPUs (AMD EPYC).", "VASP, optB86b-vdW single point with band energies (9 atoms, 486 k-points, bands at 109 k-points): 43 s on 16 vCPUs (AMD EPYC).", "Together these used 7.6 vCPU-hours."]}}